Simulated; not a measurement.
{"material": "amorphous Al₀.₈Ge₀.₂O₁.₆ on Ge", "family": "amorphous insulators on silicon, germanium and other cubic channels", "design": {"channel": "Ge", "host": "Al", "guest": "Ge", "share": 0.2, "nitrogen": 0}, "what": "one cell of amorphous Al₀.₈Ge₀.₂O₁.₆", "formula": "Al36Ge9O72", "method": "Quenched from the melt with the learned potential PET-MAD, which also gave the vibrations, and relaxed with its cell in r²SCAN (our DFT code). The gap with vibrations is from one snapshot, so its difference from the gap at rest is noisy. A gap is at Γ. It passes over one filled level for every 20 anions, and up to as many empty ones that are spread over fewer than ten atoms. Our DFT code is version 0.2.0, and VASP is version 6.6.1, in our patched build r10. PET-MAD gives forces in two ways, as the gradient of its energy and by a quicker direct prediction, which needn't agree with it. This cell was quenched with the gradient, and the glasses in the method's own check against measurements with the direct forces. The optical permittivity is from r²SCAN in VASP.", "check_against_measurements": {"summary": "This method failed its check, against internal photoemission from one group on 12 channels and photoemission from seven groups on silicon. Between channels, a change in the insulator's conduction edge over the channel's valence edge was 0.68 eV off (root mean square), where 0.5 was allowed and predicting no change gives 0.70. A change of insulator was 0.69 eV off for electrons, against 0.64, and 0.87 for holes, against 0.92. Without silica, both were about twice as far off as predicting no change. Against internal photoemission, the conduction edges of insulators other than silica lay 0.5 eV too low on silicon, on average, and 0.5 eV too high on germanium. Barriers for holes were 0.7 eV too high on average, and Al₂O₃'s and HfO₂'s on silicon 0.9 to 2.3 eV too high. Nine of the alloy channels weren't compared, SiGe among them. The channel's gap, which the barrier for electrons subtracts, is unchecked, as are the density, the permittivity and the bonds.", "properties": {}}, "caveats": ["By our own rule, a cell is partly crystallised if its cations' strongest Bragg peak is over half a perfect crystal's. Glassy ones have 0.15 to 0.4 of it, and some lie between.", "The hybrid's gaps of these glasses can miss those of real films by about 2 eV either way. Silica's is 9.9 eV against a measured 8.9 (Afanas'ev and Stesmans, 2000)."], "quench_ps": 14.4, "partly_crystallised": false, "density_g_cm3": 3.468, "optical_permittivity_zz": 2.857, "gap_ev": {"r2scan": 3.823, "hse06": 4.969, "dielectric_dependent_pbe0": 6.755, "dielectric_dependent_pbe0_with_vibrations": 6.271}, "cations": {"Al": {"anions_around": 4.667, "median_bond_angstrom": 1.813}, "Ge": {"anions_around": 4.667, "median_bond_angstrom": 1.807}}, "largest_force_left_ev_angstrom": 0.03, "structure_from_learned_potential": {"lattice_angstrom": [[11.069, 0.0, 0.0], [0.0, 11.069, 0.0], [0.0, 0.0, 11.069]], "sites_fractional": [["O", 0.8238, 0.1271, 0.2844], ["O", 0.4587, 0.1221, 0.8036], ["O", 0.574, 0.0483, 0.2558], ["O", 0.2364, 0.5245, 0.9494], ["O", 0.8583, 0.2248, 0.5146], ["O", 0.5506, 0.8632, 0.0699], ["O", 0.8903, 0.8079, 0.747], ["Al", 0.7304, 0.0082, 0.2685], ["O", 0.1612, 0.3003, 0.1786], ["O", 0.1099, 0.9744, 0.5916], ["O", 0.3836, 0.6785, 0.0793], ["O", 0.5265, 0.7752, 0.4403], ["O", 0.3157, 0.0982, 0.415], ["O", 0.3014, 0.9023, 0.7315], ["Al", 0.141, 0.213, 0.9248], ["O", 0.4601, 0.4724, 0.9836], ["Al", 0.538, 0.6096, 0.4083], ["Al", 0.4208, 0.7914, 0.9744], ["O", 0.7169, 0.6314, 0.3683], ["Ge", 0.1022, 0.3301, 0.4371], ["O", 0.2579, 0.8047, 0.9597], ["Al", 0.5943, 0.3308, 0.4135], ["Ge", 0.4878, 0.9402, 0.7795], ["Al", 0.6011, 0.4507, 0.9216], ["Al", 0.3753, 0.7899, 0.3861], ["O", 0.9863, 0.3324, 0.3306], ["Al", 0.1717, 0.0416, 0.4436], ["O", 0.3009, 0.4675, 0.7078], ["O", 0.673, 0.1954, 0.7051], ["Al", 0.3758, 0.1282, 0.9445], ["Al", 0.3481, 0.4313, 0.8666], ["Al", 0.0506, 0.5263, 0.9313], ["O", 0.1447, 0.7396, 0.1841], ["O", 0.4704, 0.2795, 0.3234], ["Ge", 0.8202, 0.7535, 0.3759], ["Ge", 0.4698, 0.96, 0.172], ["Al", 0.5144, 0.1937, 0.1998], ["O", 0.1095, 0.1844, 0.4943], ["O", 0.3725, 0.8734, 0.2501], ["O", 0.6536, 0.9452, 0.8447], ["Al", 0.9802, 0.8233, 0.8848], ["O", 0.3662, 0.6273, 0.3833], ["Al", 0.8095, 0.4757, 0.7942], ["O", 0.7415, 0.979, 0.5945], ["O", 0.0733, 0.481, 0.7795], ["Al", 0.5816, 0.6699, 0.7355], ["O", 0.2598, 0.3707, 0.4132], ["O", 0.3179, 0.4741, 0.187], ["O", 0.7515, 0.7341, 0.0036], ["Al", 0.2008, 0.6784, 0.0374], ["Al", 0.1641, 0.5397, 0.6643], ["Al", 0.9022, 0.0386, 0.0344], ["Al", 0.0286, 0.3448, 0.7072], ["O", 0.5415, 0.4625, 0.4847], ["O", 0.9019, 0.7528, 0.5055], ["O", 0.7157, 0.3439, 0.8917], ["O", 0.4797, 0.6083, 0.6392], ["Al", 0.2065, 0.4219, 0.0822], ["O", 0.4093, 0.9551, 0.9228], ["O", 0.6048, 0.2612, 0.0993], ["Al", 0.0423, 0.0568, 0.7159], ["Al", 0.797, 0.2123, 0.8136], ["O", 0.8805, 0.332, 0.7513], ["O", 0.5002, 0.7706, 0.8337], ["O", 0.2643, 0.8597, 0.4716], ["O", 0.4154, 0.1014, 0.1057], ["Al", 0.8455, 0.2635, 0.3568], ["Al", 0.4489, 0.5445, 0.1288], ["O", 0.0922, 0.9797, 0.3192], ["O", 0.0736, 0.3558, 0.978], ["O", 0.8505, 0.554, 0.6677], ["O", 0.5135, 0.9435, 0.6264], ["O", 0.0901, 0.5419, 0.1003], ["Ge", 0.74, 0.1385, 0.5663], ["O", 0.6843, 0.4915, 0.0698], ["Al", 0.7458, 0.2842, 0.0419], ["O", 0.0066, 0.9178, 0.0769], ["Al", 0.2318, 0.932, 0.8746], ["O", 0.0779, 0.9379, 0.8235], ["O", 0.8638, 0.5711, 0.1888], ["Ge", 0.2082, 0.842, 0.6165], ["O", 0.0925, 0.2051, 0.7667], ["O", 0.3002, 0.2869, 0.9365], ["O", 0.5527, 0.5485, 0.2515], ["Ge", 0.0147, 0.2839, 0.1253], ["O", 0.766, 0.9693, 0.1167], ["Al", 0.8406, 0.7025, 0.6391], ["O", 0.8886, 0.5233, 0.9269], ["O", 0.8831, 0.0823, 0.7381], ["Al", 0.263, 0.5157, 0.3319], ["O", 0.8658, 0.3243, 0.1365], ["Al", 0.6232, 0.8677, 0.537], ["O", 0.111, 0.5489, 0.345], ["O", 0.7272, 0.8861, 0.3738], ["O", 0.9413, 0.7649, 0.2697], ["O", 0.663, 0.5603, 0.8223], ["O", 0.6261, 0.1834, 0.4682], ["O", 0.725, 0.3739, 0.3316], ["Al", 0.3611, 0.2418, 0.4395], ["Al", 0.8051, 0.5924, 0.0396], ["Al", 0.7968, 0.9422, 0.7529], ["Al", 0.0234, 0.6137, 0.2303], ["O", 0.0847, 0.4163, 0.5729], ["Al", 0.5145, 0.2343, 0.7101], ["O", 0.4322, 0.286, 0.581], ["O", 0.0254, 0.1474, 0.0391], ["Ge", 0.0602, 0.8713, 0.2157], ["O", 0.2261, 0.0788, 0.9311], ["O", 0.4972, 0.3805, 0.78], ["O", 0.1608, 0.6955, 0.644], ["Ge", 0.7063, 0.8814, 0.9937], ["Al", 0.4469, 0.4554, 0.628], ["O", 0.8565, 0.9301, 0.9181], ["O", 0.6833, 0.7546, 0.6402], ["Al", 0.7159, 0.5126, 0.2431], ["O", 0.8049, 0.1543, 0.9638], ["O", 0.0564, 0.694, 0.9357]]}, "structure_after_r2scan": {"lattice_angstrom": [[11.404, 0.3, -0.051], [0.3, 10.817, 0.038], [-0.051, 0.038, 10.787]], "sites_fractional": [["O", 0.8338, 0.1216, 0.258], ["O", 0.471, 0.1302, 0.8161], ["O", 0.5703, 0.0494, 0.2558], ["O", 0.2321, 0.5268, 0.9612], ["O", 0.8702, 0.2071, 0.5064], ["O", 0.5473, 0.8626, 0.0665], ["O", 0.8925, 0.803, 0.7598], ["Al", 0.7236, 0.0189, 0.28], ["O", 0.1698, 0.2893, 0.1891], ["O", 0.0914, 0.9746, 0.576], ["O", 0.3757, 0.6889, 0.0851], ["O", 0.5219, 0.7845, 0.438], ["O", 0.3238, 0.0921, 0.4151], ["O", 0.2818, 0.9023, 0.7155], ["Al", 0.0966, 0.185, 0.9234], ["O", 0.4663, 0.5008, 0.9795], ["Al", 0.5338, 0.6114, 0.4301], ["Al", 0.4155, 0.7952, 0.9701], ["O", 0.7181, 0.6325, 0.3809], ["Ge", 0.113, 0.346, 0.4152], ["O", 0.2544, 0.8098, 0.9496], ["Al", 0.6021, 0.3196, 0.4071], ["Ge", 0.4994, 0.9497, 0.7862], ["Al", 0.6011, 0.4613, 0.9176], ["Al", 0.3739, 0.7973, 0.3846], ["O", 0.9838, 0.3351, 0.3168], ["Al", 0.18, 0.0421, 0.4294], ["O", 0.3083, 0.4806, 0.7089], ["O", 0.6774, 0.2041, 0.6993], ["Al", 0.3696, 0.1407, 0.9455], ["Al", 0.3557, 0.4442, 0.8721], ["Al", 0.0514, 0.519, 0.9367], ["O", 0.1416, 0.7147, 0.1846], ["O", 0.4745, 0.2763, 0.3259], ["Ge", 0.8209, 0.7494, 0.3799], ["Ge", 0.4703, 0.9606, 0.1738], ["Al", 0.5108, 0.1983, 0.1914], ["O", 0.1175, 0.1922, 0.4664], ["O", 0.3677, 0.881, 0.2448], ["O", 0.6517, 0.9439, 0.8501], ["Al", 0.9811, 0.8321, 0.9071], ["O", 0.3646, 0.6305, 0.3862], ["Al", 0.8077, 0.4765, 0.794], ["O", 0.7382, 0.9731, 0.6037], ["O", 0.0768, 0.4776, 0.7791], ["Al", 0.5813, 0.675, 0.7247], ["O", 0.274, 0.3744, 0.423], ["O", 0.3233, 0.4706, 0.1853], ["O", 0.7471, 0.7266, 0.007], ["Al", 0.2093, 0.6827, 0.0316], ["Al", 0.1628, 0.5338, 0.6604], ["Al", 0.8868, 0.0466, 0.0632], ["Al", 0.0212, 0.3484, 0.6992], ["O", 0.5496, 0.4501, 0.4874], ["O", 0.9033, 0.7535, 0.5111], ["O", 0.7162, 0.3519, 0.8883], ["O", 0.4887, 0.6141, 0.6157], ["Al", 0.2275, 0.3913, 0.0751], ["O", 0.3989, 0.9586, 0.9136], ["O", 0.6045, 0.267, 0.0996], ["Al", 0.0264, 0.0522, 0.7038], ["Al", 0.7946, 0.2159, 0.818], ["O", 0.8812, 0.3293, 0.7535], ["O", 0.4983, 0.7719, 0.8284], ["O", 0.2536, 0.8635, 0.461], ["O", 0.4144, 0.1059, 0.1042], ["Al", 0.8543, 0.2565, 0.346], ["Al", 0.4472, 0.552, 0.137], ["O", 0.0986, 0.9783, 0.3043], ["O", 0.0923, 0.3397, 0.9709], ["O", 0.853, 0.5477, 0.6627], ["O", 0.513, 0.9531, 0.6283], ["O", 0.0616, 0.4966, 0.1107], ["Ge", 0.7546, 0.1317, 0.5692], ["O", 0.6887, 0.4875, 0.073], ["Al", 0.7426, 0.2993, 0.0491], ["O", 0.9978, 0.9078, 0.0772], ["Al", 0.2281, 0.9417, 0.8616], ["O", 0.0696, 0.9487, 0.8309], ["O", 0.857, 0.573, 0.2017], ["Ge", 0.1916, 0.8399, 0.6057], ["O", 0.0756, 0.1966, 0.7564], ["O", 0.331, 0.3057, 0.9617], ["O", 0.553, 0.5565, 0.2588], ["Ge", 0.0214, 0.3095, 0.1349], ["O", 0.7578, 0.9601, 0.1303], ["Al", 0.8428, 0.7021, 0.6459], ["O", 0.8917, 0.5221, 0.9255], ["O", 0.8723, 0.0812, 0.7349], ["Al", 0.2717, 0.5153, 0.3333], ["O", 0.87, 0.336, 0.1246], ["Al", 0.6221, 0.874, 0.5335], ["O", 0.116, 0.5243, 0.3481], ["O", 0.7251, 0.8885, 0.3817], ["O", 0.9471, 0.7571, 0.2773], ["O", 0.664, 0.5664, 0.8154], ["O", 0.6514, 0.1645, 0.4489], ["O", 0.7286, 0.368, 0.3298], ["Al", 0.3682, 0.2361, 0.4425], ["Al", 0.8082, 0.5832, 0.0452], ["Al", 0.7951, 0.939, 0.7637], ["Al", 0.018, 0.5969, 0.2329], ["O", 0.0871, 0.4158, 0.5668], ["Al", 0.524, 0.2377, 0.7163], ["O", 0.4399, 0.28, 0.5845], ["O", 0.0111, 0.1471, 0.0538], ["Ge", 0.0602, 0.8578, 0.2175], ["O", 0.2256, 0.094, 0.9233], ["O", 0.5023, 0.3901, 0.781], ["O", 0.1508, 0.6906, 0.6272], ["Ge", 0.7049, 0.879, 0.0025], ["Al", 0.4496, 0.4562, 0.6244], ["O", 0.8473, 0.9337, 0.9291], ["O", 0.6852, 0.754, 0.6371], ["Al", 0.7124, 0.5181, 0.2529], ["O", 0.7957, 0.1578, 0.9721], ["O", 0.0586, 0.6903, 0.9491]]}, "run_times": ["r²SCAN and HSE06 on the channel's crystal in our DFT code (8 atoms): 44 s on 16 vCPUs (Intel Xeon).", "melt and quench of the insulator on the channel with PET-MAD, 10 runs (247 atoms): 576 to 3,037 s each on 16 vCPUs (AMD EPYC, Intel Xeon).", "r²SCAN relaxation of the stack in our DFT code, 10 runs (247 atoms): 176 to 418 s each on 16 vCPUs (AMD EPYC, Intel Xeon).", "melt, quench and vibrations of the glass with PET-MAD, on its energy's gradient, 6 runs (117 atoms): 3,536 to 3,741 s each on 4 vCPUs (AMD EPYC).", "r²SCAN relaxation of the glass in our DFT code, 6 runs (117 atoms): 115 to 601 s each on 16 vCPUs (AMD EPYC, Intel Xeon).", "levels of the glass in our DFT code, once with HSE06 and twice with dielectric-dependent PBE0, 6 runs (117 atoms): 158 to 299 s each on 16 vCPUs (AMD EPYC, Intel Xeon)."]}